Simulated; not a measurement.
{"formula": "MgNiRh2C", "space_group": "P4/mmm", "property": "Bader charges", "method": {"name": "r²SCAN, with Bader's analysis of the density", "program": "our DFT code", "known_error": "In our tests on over 100 crystals, our DFT code's and VASP's mean charges of an element differed by 0.01 e in the median, and by about 0.3 e at most, in perchlorates, where our DFT code's match a calculation with all the electrons."}, "notes": ["A Bader charge is not an oxidation state: in a salt it's usually smaller, and in an alloy it also counts how the atoms share the space.", "Our own script averages the atoms' charges, and gives any maximum of the density on a bond between two like atoms of a non-metal or metalloid to those atoms.", "Electrons between the atoms, as in an electride, count as an atom's unless the density has a maximum there."], "values": {"mean_charges_e": {"Mg": 1.61, "Ni": 0.12, "Rh": -0.43, "C": -0.87}, "mean_basin_volumes_Å3": {"Mg": 5.4, "Ni": 12.3, "Rh": 18.2, "C": 7.5}}, "structure": {"cell": {"a": 4.045, "c": 3.763}, "sites": [["Mg", "1a", 0, 0, 0], ["Ni", "1c", 0.5, 0.5, 0], ["Rh", "2e", 0, 0.5, 0.5], ["C", "1d", 0.5, 0.5, 0.5]], "relaxed_in": "r²SCAN", "starting_structure": "a calculated one from the Open Quantum Materials Database"}, "ground_state": {"method": "r²SCAN", "program": "our DFT code", "energy_above_hull_meV_per_atom": 0, "magnetic_order": "none"}, "run_times": {"this_property": ["Our DFT code, r²SCAN single point with Bader charges (5 atoms, 1,296 k-points): 16 s on 4 vCPUs (AMD EPYC)."]}}